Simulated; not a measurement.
{"formula": "MgGa2Se2S2", "space_group": "R-3m", "property": "Seebeck coefficient against doping and temperature", "of": {"carriers": "electrons"}, "method": {"name": "Boltzmann equation at a constant relaxation time, on r²SCAN's bands with spin–orbit coupling and without rVV10", "program": "The DFT code and BoltzTraP2 26.3.1", "known_error": "In our only tests with gaps over 1 eV in r²SCAN, on three oxides and TiCoSb, whose gaps reach 2.2 eV, it fell short of all 14 measured coefficients, typically by a third. Our checks add no k-points between the lines that a note describes, so a value can occasionally be off by several times what they show, above all where many bands cross near an edge, as in a supercell."}, "notes": ["Each mass is that of one parabolic band with as many electrons and the same conductivity or Seebeck coefficient.", "The values without an axis are for grains of all orientations side by side.", "While one sign of carrier conducts, the coefficient depends on how the relaxation time changes with energy, and not on its length. The second set of values has scattering in proportion to the density of states, which in doped crystals missed measurements by more, nearly always falling short, and sometimes had the wrong sign.", "Doping only moves the Fermi level in the static crystal's bands, which is crude at 10²¹ per cm³. Phonon drag and polarons are left out, and whether the crystal can be so doped or so heated isn't calculated.", "The remaining notes are on the crystal's structure and ground state.", "The gap in r²SCAN+rVV10 is typically 20 to 30% too narrow, by our tests."], "caution": "Some of these results are doubtful; see the notes after them.", "structure": {"cell": {"a": 3.806, "c": 37.604}, "sites": [["Mg", "3a", 0, 0, 0], ["Ga", "6c", 0, 0, 0.2401], ["Se", "6c", 0, 0, 0.1227], ["S", "6c", 0, 0, 0.2982]], "relaxed_in": "r²SCAN+rVV10", "starting_structure": "a calculated one, made by putting other elements into a structure from the Materials Project or the Crystallography Open Database and relaxing it with the learned potential PET-OMat"}, "values": {"net_doping_per_cm3": [1e+18, 1e+19, 1e+20, 1e+21], "seebeck_coefficient_microvolt_per_K": {"300 K": [-280, -112, -35, null], "600 K": [-374, -189, -88, null], "900 K": [-449, -261, -144, null]}, "seebeck_coefficient_with_scattering_by_density_of_states_microvolt_per_K": {"300 K": [-232, -74, -3, null], "600 K": [-316, -134, -6, null], "900 K": [-369, -179, -27, null]}, "seebeck_coefficient_by_axis_microvolt_per_K": {"a": {"300 K": [-281, -113, -38, null], "600 K": [-376, -192, -90, null], "900 K": [-453, -265, -147, null]}, "c": {"300 K": [-276, -107, -17, null], "600 K": [-363, -176, -69, null], "900 K": [-428, -239, -123, null]}}, "conductivity_over_relaxation_time_1e18_per_ohm_m_s": {"300 K": [0.15, 1.5, 11, null], "600 K": [0.14, 1.4, 11, null], "900 K": [0.13, 1.2, 10, null]}, "conductivity_over_relaxation_time_by_axis_1e18_per_ohm_m_s": {"a": {"300 K": [0.19, 1.8, 15, null], "600 K": [0.18, 1.7, 14, null], "900 K": [0.16, 1.6, 13, null]}, "c": {"300 K": [0.084, 0.77, 4.2, null], "600 K": [0.074, 0.69, 4.1, null], "900 K": [0.062, 0.58, 3.9, null]}}, "undoped_seebeck_coefficient_microvolt_per_K": {"900 K": -869}, "undoped_seebeck_coefficient_with_scattering_by_density_of_states_microvolt_per_K": {"900 K": -976}, "undoped_seebeck_coefficient_by_axis_microvolt_per_K": {"a": {"900 K": -843}, "c": {"900 K": -1014}}, "undoped_conductivity_over_relaxation_time_1e18_per_ohm_m_s": {"900 K": 0.00012}, "undoped_conductivity_over_relaxation_time_by_axis_1e18_per_ohm_m_s": {"a": {"900 K": 0.00015}, "c": {"900 K": 5.2e-05}}, "undoped_carriers_of_each_sign_per_cm3": {"900 K": 840000000000000.0}, "fermi_level_above_the_conduction_band_bottom_eV": {"300 K": [-0.01, 0.08, 0.34, null], "600 K": [-0.09, 0.05, 0.31, null], "900 K": [-0.2, 0.0, 0.27, null]}, "conductivity_mass_in_electron_masses": {"300 K": [0.18, 0.19, 0.25, null], "600 K": [0.2, 0.2, 0.26, null], "900 K": [0.22, 0.23, 0.28, null]}, "seebeck_mass_in_electron_masses": {"300 K": [0.19, 0.19, 0.25, null], "600 K": [0.2, 0.2, 0.33, null], "900 K": [0.24, 0.25, 0.41, null]}, "highest_power_factor_over_relaxation_time_1e10_W_per_m_K2_s": {"300 K": 8.4, "600 K": 26, "900 K": 49}, "doping_at_that_power_factor_per_cm3": {"300 K": 4e+20, "600 K": 4e+20, "900 K": 5e+20}, "seebeck_coefficient_at_that_power_factor_microvolt_per_K": {"300 K": -53, "600 K": -89, "900 K": -115}, "with_a_coefficient_of_at_least_100_microvolt_per_K": {"highest_power_factor_over_relaxation_time_1e10_W_per_m_K2_s": {"300 K": 1.9, "600 K": 5.9}, "doping_at_that_power_factor_per_cm3": {"300 K": 7e+18, "600 K": 5e+19}, "seebeck_coefficient_at_that_power_factor_microvolt_per_K": {"300 K": -133, "600 K": -101}}, "gap_of_these_bands_eV": 1.81}, "ground_state": {"method": "r²SCAN+rVV10", "program": "dft", "energy_above_hull_meV_per_atom": 0, "magnetic_order": "none"}, "notes_on_the_results": {"notes": ["The bands have a gap of 1.81 eV, against a gap of 1.85 eV without spin–orbit coupling.", "The sums count the calculated bands' states within 1.2 eV of the band edges, with BoltzTraP2's limit on the Fermi function's argument (fd._FD_XMAX) set to 60. For the second set, our script finds the mean squared velocity at each energy in bins of 0.005 meV, on up to eight randomly shifted k-meshes.", "BoltzTraP2 interpolated the bands from 1,227 k-points that symmetry leaves distinct, and misses further points near the edges by about 1 meV. The crystal's lattice planes lie up to 12.5 Å apart, so each k-point near a band edge was put on a line of 16 across the zone, at right angles to those planes. As a check, the sums were repeated with lines of half as many, and with a Fourier series that is smoother from one line to the next, each time with other random shifts. That changes the given tables of Seebeck coefficients and conductivities by 1% or less, with a coefficient's size taken as at least 86 μV/K and at most 500.", "The undoped values hang on the gap, and the coefficient above all on the assumption that electrons and holes have the same relaxation time. At 900 K they hold only for a perfect crystal, since a real one's defects can outnumber so few carriers. At 300 and 600 K so few carriers cross the gap that they aren't given.", "A null Seebeck coefficient at one doping is where the Fermi level would lie over 0.5 eV beyond the gap, which wasn't calculated.", "The highest power factor is sought among the dopings of 10¹⁷ to 10²¹ per cm³ that give the coefficient the carriers' own sign, and leave the Fermi level within 0.5 eV of the gap. At 300, 600 and 900 K it is still rising at one of those limits. At 300 and 600 K its coefficient is under 100 μV/K in size, so the carriers' own conduction of heat would leave a poor thermoelectric."]}, "run_times": {"this_property": ["r²SCAN single point, 2 runs (7 atoms): 6 s (100 k-points) and 8 s (256 k-points) on 4 vCPUs (AMD EPYC).", "r²SCAN single point with band energies, 2 runs (7 atoms, 100 k-points): 6 s (bands at 3 k-points) and 10 s (bands at 59 k-points) on 4 vCPUs (AMD EPYC).", "r²SCAN+SOC single point with band energies, 4 runs (7 atoms, 100 k-points): from 7 s (bands at 30 k-points) to 11 s (bands at 47 k-points) on 16 vCPUs (AMD EPYC), summing to 36 s.", "r²SCAN+SOC single point with band energies, 5 runs (7 atoms, 100 k-points): from 77 s to 3.2 min (both of those: bands at 215 k-points) on 4 vCPUs (Intel Xeon), summing to 9.8 min.", "BoltzTraP2, band interpolation and Boltzmann transport, 3 runs (7 atoms, 9 bands): from 63 s to 98 s (both of those: 1,227 irreducible k-points) on 4 vCPUs (AMD EPYC), summing to 3.8 min.", "Together these used 66 vCPU-minutes."]}}